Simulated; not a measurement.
{"formula": "Ca2MgCu", "space_group": "Cmcm", "property": "plasma frequency and Fermi velocity", "method": {"name": "r²SCAN", "program": "The DFT code and BoltzTraP2 26.3.1", "known_error": "In our tests on 28 metals, its plasma frequencies missed the measured ones by 13% in the median and were mostly too high, most of all in the magnets Fe and FeSn, at 1.7 and 2.6 times the measured."}, "notes": ["BoltzTraP2 interpolated the bands from 1158 irreducible k-points. The sums over the Fermi surface are at 300 K, without spin–orbit coupling. The plasma frequency is Drude's, unscreened. All electrons are taken to have one mean free path λ, which isn't calculated. Correlations that make electrons heavier are left out."], "values": {"plasma_frequency_eV": 4.18, "rms_fermi_velocity_1e5_m_per_s": 5.04, "resistivity_times_mean_free_path_1e-16_ohm_m2": 16.0, "lowest_plasma_frequency_eV": 4.1, "highest_plasma_frequency_eV": 4.33, "resistivity_times_mean_free_path_along_best_axis_1e-16_ohm_m2": 14.6, "resistivity_times_mean_free_path_along_worst_axis_1e-16_ohm_m2": 17.2}, "structure": {"cell": {"a": 3.706, "b": 12.583, "c": 9.272}, "sites": [["Ca", "8f", 0, 0.1345, 0.0646], ["Mg", "4c", 0, 0.4233, 0.25], ["Cu", "4c", 0, 0.7695, 0.25]], "relaxed_in": "r²SCAN", "starting_structure": "a calculated one from the Alexandria database"}, "ground_state": {"method": "r²SCAN", "program": "dft", "energy_above_hull_meV_per_atom": 73, "magnetic_order": "none"}, "notes_on_the_results": {"notes": ["The plasma frequency is 4.33 eV along a, 4.11 along c and 4.10 along b, with a root mean square of 4.18. On their own k-mesh, these sums have 0.71 states per eV and atom at the Fermi level.", "The resistivity times λ is 14.6 × 10⁻¹⁶ Ω m² along a, 16.6 along b and 17.2 along c, with a harmonic mean of 16.0."]}, "run_times": {"this_property": ["r²SCAN single point with band energies, 7 runs (8 atoms, 288 k-points): from 8 s (bands at 171 k-points) to 22 s (bands at 1,158 k-points) on 16 vCPUs (AMD EPYC), summing to 92 s.", "BoltzTraP2, band interpolation and Boltzmann transport, 4 runs (8 atoms, 6 bands): from 4 s (88 irreducible k-points) to 11 s (1,158 irreducible k-points) on 4 vCPUs (AMD EPYC), summing to 29 s.", "Together these used 26 vCPU-minutes."]}}